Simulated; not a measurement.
{"formula": "Ba2Pt", "space_group": "R-3m", "property": "relaxed structure and formation energy", "method": {"name": "r²SCAN+rVV10", "program": "our DFT code", "known_error": "On layered crystals in our tests, it missed measured formation enthalpies by 0.08 eV per atom and volumes by 1.9% on average."}, "notes": ["A learned potential took the relaxation's first steps, and DFT finished it. No distortion of lower symmetry was looked for, except any that an order of spins or orbitals brings, so the crystal may be unstable against one.", "The values with spin–orbit coupling rest on a further run, with no atom moved. All the others leave it out. In our tests on six compounds, our DFT code and VASP differed by 0.01 eV per atom on average in the coupling's effect on the formation energy.", "The hull is built from a list of measured and predicted phases of these elements, in the same method. Most of those were relaxed by a learned potential and then loosely by DFT, which in a few left the potential's cell as it was.", "In our tests the cohesive energies of 22 transition metals missed by 0.4 eV per atom on average, and a compound carries its elements' errors in proportion.", "The states at the Fermi level are averaged over about 0.1 eV.", "The formation energy is relative to bcc Ba and fcc Pt."], "values": {"formation_energy_eV_per_atom": -0.669, "energy_above_hull_meV_per_atom": 0, "cohesive_energy_eV_per_atom": 4.19, "band_gap_eV": 0.0, "states_at_fermi_level_per_eV_per_atom": 0.44, "unenhanced_sommerfeld_coefficient_mJ_per_K2_per_mol_of_atoms": 1.03, "density_g_per_cm3": 5.86, "volume_Å3_per_atom": 44.41, "magnetic_order": "none", "formation_energy_with_spin_orbit_eV_per_atom": -0.619, "band_gap_with_spin_orbit_eV": 0.0, "states_at_fermi_level_with_spin_orbit_per_eV_per_atom": 0.45, "dimensions_of_bonding": 2, "is_polar": false, "nearest_neighbours_Å": {"Ba–Pt": 3.12}, "neighbours": {"Ba": "3 Pt at 3.12 Å", "Pt": "6 Ba at 3.12 Å [octahedron, angles 86 to 94°]"}, "lowest_mixture_of_other_formulas": [{"formula": "Ba3Pt2", "space_group": "R-3", "share_of_atoms": 0.556, "formation_energy_eV_per_atom": -0.743, "structure_is_by_analogy": true}, {"formula": "Ba3Pt", "space_group": "R-3", "share_of_atoms": 0.444, "formation_energy_eV_per_atom": -0.534, "structure_is_from": "our own calculations"}], "energy_above_that_mixture_meV_per_atom": -19}, "structure": {"cell": {"a": 4.553, "c": 22.26}, "sites": [["Ba", "6c", 0, 0, 0.2582], ["Pt", "3a", 0, 0, 0]], "relaxed_in": "r²SCAN+rVV10", "before_relaxation": {"source": "a calculated one from the Materials Cloud three-dimensional crystals database, as copied in the data set Massive Atomic Diversity", "space_group": "R-3m", "cell": {"a": 4.535, "c": 21.563}, "sites": [["Ba", "6c", 0, 0, 0.2573], ["Pt", "3a", 0, 0, 0]]}}, "notes_on_the_results": {"notes": ["The strongest bonds, judged by their lengths, form layers, and the shortest contact between those is Ba–Ba at 4.85 Å.", "Only estimates put some other structures of this formula higher, so one may still be lower. They rest partly on a stored DFT result in our DFT code's r²SCAN, shifted by a fit to the scale of our DFT code's r²SCAN+rVV10, and partly on a structure that a learned potential relaxed, and DFT didn't. The nearest are in space groups Pnma and I4/mcm, and are estimated to lie about 55 and 95 meV per atom higher.", "The relaxed crystal is itself among the listed phases, one from Alexandria.", "No lower state came from starting with parallel spins."]}, "run_times": {"relaxation_and_ground_state": ["Our DFT code, r²SCAN+rVV10 single point, 4 runs (3 atoms): from 6 s (256 k-points, light settings) to 24 s (256 k-points, spin-polarised, light settings) on 4 vCPUs, summing to 49 s.", "Our DFT code, r²SCAN+rVV10 relaxation (3 atoms, 320 k-points, 8 steps): 38 s on 4 vCPUs (AMD EPYC).", "Our DFT code, r²SCAN+rVV10 relaxation (3 atoms, 1,728 k-points, 5 steps): 60 s on 16 vCPUs (Intel Xeon).", "Our DFT code, r²SCAN+rVV10 single point with band energies (3 atoms, 392 k-points, bands at 180 k-points): 19 s on 4 vCPUs (Intel Xeon).", "Our DFT code, r²SCAN+rVV10 single point with density of states (3 atoms, 1,323 k-points): 13 s on 4 vCPUs (AMD EPYC).", "Our DFT code, r²SCAN+rVV10+SOC single point with density of states (3 atoms, 1,323 k-points): 33 s on 16 vCPUs (Intel Xeon).", "Together these used 33 vCPU-minutes."]}}